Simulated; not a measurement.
{"material": "WN on c-BN(110)", "family": "contacts to nitride semiconductors", "design": {"semiconductor": "c-BN", "face": "(110)", "contact": "WN"}, "name": "WN on c-BN(110)", "semiconductor": "c-BN", "semiconductor_face": "(110)", "contact": "WN", "contact_structure": "WC type", "contact_space_group": "P-6m2", "spin": "none, so any magnetic order is left out", "terminating_element": null, "segregated_element": null, "method": "Periodic cells of alternating semiconductor and contact, each with two interfaces and its own orientation of the contact, which takes the strain. The learned potential PET-MAD chose each cell's endings and arrangement. Our DFT code then relaxed all but the semiconductor's middle in r²SCAN (PAW, 480 eV). A barrier joins r²SCAN's Fermi level to the bulk's HSE06 band edges through the electrostatic potential in that middle, with spin–orbit coupling in the valence edge. It and the interface energy are means of the cell's two interfaces. The interface energy is against the bulk semiconductor and the strained contact, whose strain energy is the learned potential's, at the chemical potentials given, which are in the middle of any range that is left free, and against the pure element for any added atoms. That with no reservoir has each cell at the potentials that favour it least, of those that the two crystals allow. A relaxation has settled once its forces are under 0.12 eV/Å and the next step promises under 0.03 eV, or once they are under 0.35 eV/Å and two steps have gained under 0.03 eV.", "check_against_measurements": {"summary": "This method failed its comparison with measurements on such contacts. Against published electron barriers of 13 contacts on GaN and AlN, it was 1.16 eV off (root mean square), though studies of n-type and p-type layers differ by more than that among themselves. Within one study, the difference between two contacts was 1.00 eV off, which is worse than the 0.42 eV of predicting none. AlGaN₂, BN, most compounds and interface energies are unchecked. That comparison came before the search was made to favour stoichiometric faces, and a rerun of most of its cases was still worse than predicting none. The calculated gaps of GaN and AlN are 3.15 and 5.61 eV, against a measured 3.43 (Liu et al., MRS Proceedings) and 6.02 (Physical Review B 82, 075208, 2010). So these values are this method's, and aren't known to be a real contact's.", "properties": {}}, "notes": ["with one cell, the barrier is that of the arrangement found, and another search could give a different one", "every interface is clean and at 0 K; the search lets the outer 3 to 4 Å of each crystal mix, which for a reactive metal can take up most or all of the contact, as that may be only 11 Å thick", "the search is short and can miss the lowest arrangement, and the barriers have no image lowering or band bending", "the k-mesh is shifted to leave out the zone's centre, so states at a band's very edge aren't sampled; a negative barrier means that the Fermi level lies in the band, and its size is rough", "VASP supplied the band edges' small steps from the k-mesh to the true extrema, and the spin–orbit shift"], "caution": "Some of these results are doubtful; see the notes after them.", "electron_barrier_eV": 4.78, "hole_barrier_eV": 1.01, "hse06_band_gap_eV": 5.78, "interface_energy_J_per_m2": 2.03, "interface_energy_with_no_reservoir_J_per_m2": 2.14, "values_are": "means over the cells", "cells_without_a_result": 0, "barrier_standard_error_eV": 0.34, "barrier_standard_error_is": "from the difference between a cell's two interfaces", "chemical_potentials_against_the_elements_eV": {"B": -2.49, "N": -0.16, "W": -0.16}, "cells": [{"contact_face": "(0001)", "contact_strains_percent": [3.5, 1.4], "area_angstrom2": 36.9, "formula": "B53N77W21", "electron_barrier_eV": 4.78, "hole_barrier_eV": 1.01, "interface_energy_J_per_m2": 2.03, "rough_electron_barriers_at_the_semiconductors_upper_and_lower_faces_from_the_field_in_its_middle_eV": [4.44, 5.12], "k_mesh": [6, 4, 1], "largest_force_eV_per_angstrom": 0.296, "relaxation_settled": true, "thickest_mixed_layer_angstrom": 0.4, "contact_atoms": 46, "contact_atoms_over_3.6_angstrom_from_the_semiconductors": 25, "structure_from_the_learned_potential": {"lattice_angstrom": [[-5.11, 0.0, 0.0], [-2.555, -7.227, 0.0], [0.033, -1.428, 30.531]], "species": ["N", "N", "N", "N", "N", "W", "W", "W", "W", "W", "N", "N", "N", "N", "N", "B", "B", "B", "B", "B", "N", "N", "N", "N", "N", "B", "B", "N", "B", "N", "B", "N", "B", "B", "N", "B", "N", "B", "N", "N", "N", "N", "N", "N", "B", "B", "B", "B", "N", "N", "N", "N", "B", "B", "B", "B", "N", "N", "N", "N", "B", "B", "B", "B", "N", "N", "N", "N", "B", "B", "B", "B", "N", "N", "N", "N", "B", "B", "B", "B", "N", "N", "N", "N", "B", "B", "B", "B", "N", "N", "N", "B", "B", "N", "B", "B", "N", "N", "B", "B", "N", "B", "N", "B", "N", "N", "B", "B", "N", "B", "B", "N", "B", "N", "N", "N", "N", "W", "B", "B", "B", "N", "N", "N", "N", "N", "W", "W", "W", "W", "W", "N", "N", "N", "N", "N", "W", "W", "W", "W", "W", "N", "N", "N", "N", "N", "W", "W", "W", "W", "W"], "cartesian_positions_angstrom": [[-3.829, -0.099, -11.692], [-1.272, -1.538, -11.653], [-6.38, -4.427, -11.654], [-3.834, -5.861, -11.627], [-3.844, -3.003, -11.615], [-2.963, -1.576, -10.261], [-0.446, -0.056, -10.245], [-5.486, -5.891, -10.226], [-5.511, -2.966, -10.206], [-3.018, -4.439, -10.198], [-3.846, -0.134, -9.131], [-6.412, -4.478, -9.073], [-1.283, -1.517, -9.039], [-3.837, -2.941, -8.915], [-3.829, -5.826, -8.877], [-3.84, -0.513, -7.725], [-6.39, -4.455, -7.637], [-1.285, -1.013, -7.634], [-3.832, -3.311, -7.406], [-3.831, -5.36, -7.118], [-2.559, -0.641, -7.094], [-5.113, -0.657, -7.087], [-5.026, -4.331, -7.034], [-2.632, -4.325, -7.023], [-3.839, -6.246, -5.801], [-2.529, -7.138, -5.773], [-5.145, -7.136, -5.773], [-3.834, -2.768, -5.79], [-5.151, -3.578, -5.663], [-6.393, -6.311, -5.677], [-2.522, -3.582, -5.657], [-1.283, -2.764, -5.662], [-3.84, -1.763, -4.55], [-1.284, -1.807, -4.524], [-2.554, -0.892, -4.486], [-6.386, -5.434, -4.489], [-5.129, -0.89, -4.489], [-3.832, -5.397, -4.477], [-5.104, -4.529, -4.436], [-2.56, -4.53, -4.433], [-6.387, -6.323, -3.194], [-3.832, -6.323, -3.194], [-3.832, -2.71, -3.194], [-1.278, -2.71, -3.194], [-5.11, -3.613, -3.194], [-2.555, -3.613, -3.194], [-2.555, 0.0, -3.194], [0.0, 0.0, -3.194], [-5.11, -4.517, -1.916], [-2.555, -4.517, -1.916], [-2.555, -0.903, -1.916], [-5.11, -0.903, -1.916], [-3.832, -1.807, -1.916], [-1.278, -1.807, -1.916], [-3.832, -5.42, -1.916], [-6.387, -5.42, -1.916], [-3.832, -2.71, -0.639], [-1.278, -2.71, -0.639], [-3.832, -6.323, -0.639], [-6.387, -6.323, -0.639], [-2.555, 0.0, -0.639], [0.0, 0.0, -0.639], [-2.555, -3.613, -0.639], [-5.11, -3.613, -0.639], [-2.555, -0.903, 0.639], [-5.11, -0.903, 0.639], [-2.555, -4.517, 0.639], [-5.11, -4.517, 0.639], [-3.832, -5.42, 0.639], [-6.387, -5.42, 0.639], [-1.278, -1.807, 0.639], [-3.832, -1.807, 0.639], [-3.832, -6.323, 1.916], [-6.387, -6.323, 1.916], [-1.278, -2.71, 1.916], [-3.832, -2.71, 1.916], [-2.555, -3.613, 1.916], [-5.11, -3.613, 1.916], [0.0, 0.0, 1.916], [-2.555, 0.0, 1.916], [-2.555, -4.517, 3.194], [-5.11, -4.517, 3.194], [-5.11, -0.903, 3.194], [-2.555, -0.903, 3.194], [-1.278, -1.807, 3.194], [-3.832, -1.807, 3.194], [-6.387, -5.42, 3.194], [-3.832, -5.42, 3.194], [-3.836, -2.702, 4.444], [-3.834, -6.335, 4.45], [-1.276, -2.693, 4.46], [-5.104, -3.604, 4.459], [-2.561, -3.599, 4.458], [-6.39, -6.328, 4.483], [-5.11, -7.222, 4.485], [-2.556, -7.226, 4.495], [-5.102, -4.541, 5.709], [-2.553, -4.541, 5.71], [-6.383, -5.393, 5.732], [-1.273, -1.763, 5.75], [-5.096, -0.886, 5.785], [-3.83, -5.458, 5.764], [-2.565, -0.878, 5.78], [-3.828, -1.79, 5.773], [-1.268, -2.76, 6.893], [-3.827, -2.743, 6.906], [-2.614, -3.582, 6.922], [-5.049, -3.578, 6.922], [-3.831, -6.332, 6.981], [-5.073, -7.133, 7.082], [-2.597, -7.144, 7.086], [-6.39, -6.234, 7.127], [-6.392, -5.141, 8.211], [-5.16, -4.279, 8.355], [-2.522, -4.287, 8.37], [-5.159, -0.694, 8.506], [-2.544, -0.672, 8.504], [-1.342, -2.479, 8.871], [-3.848, -4.439, 9.044], [-3.85, -0.958, 9.142], [-1.294, -0.364, 9.274], [-3.824, -4.461, 10.528], [-3.84, -1.414, 10.558], [-6.347, -5.864, 10.626], [-1.173, -3.112, 10.657], [-3.831, -7.239, 10.671], [-2.948, -2.952, 11.736], [-5.5, -1.527, 11.811], [-2.892, -5.831, 11.823], [-5.484, -4.483, 11.835], [-2.962, -0.037, 11.857], [-3.804, -1.538, 13.186], [-3.77, -4.391, 13.197], [-1.242, -2.969, 13.255], [-1.216, -0.076, 13.258], [-6.34, -5.858, 13.294], [-5.472, -4.393, 14.659], [-2.931, -2.964, 14.622], [-5.487, -1.529, 14.649], [-2.916, -0.09, 14.66], [-2.942, -5.854, 14.659], [-1.24, -2.969, 16.064], [-3.792, -1.525, 16.04], [-1.237, -0.079, 16.072], [-6.348, -5.859, 16.073], [-3.794, -4.411, 16.057], [-5.504, -4.422, 17.48], [-2.944, -2.966, 17.446], [-5.494, -1.524, 17.463], [-2.949, -0.067, 17.479], [-2.933, -5.852, 17.485]]}, "structure_relaxed_in_r2scan": {"lattice_angstrom": [[-5.11, 0.0, 0.0], [-2.555, -7.227, 0.0], [0.049, -1.387, 30.646]], "species": ["N", "N", "N", "N", "N", "W", "W", "W", "W", "W", "N", "N", "N", "N", "N", "B", "B", "B", "B", "B", "N", "N", "N", "N", "N", "B", "B", "N", "B", "N", "B", "N", "B", "B", "N", "B", "N", "B", "N", "N", "N", "N", "N", "N", "B", "B", "B", "B", "N", "N", "N", "N", "B", "B", "B", "B", "N", "N", "N", "N", "B", "B", "B", "B", "N", "N", "N", "N", "B", "B", "B", "B", "N", "N", "N", "N", "B", "B", "B", "B", "N", "N", "N", "N", "B", "B", "B", "B", "N", "N", "N", "B", "B", "N", "B", "B", "N", "N", "B", "B", "N", "B", "N", "B", "N", "N", "B", "B", "N", "B", "B", "N", "B", "N", "N", "N", "N", "W", "B", "B", "B", "N", "N", "N", "N", "N", "W", "W", "W", "W", "W", "N", "N", "N", "N", "N", "W", "W", "W", "W", "W", "N", "N", "N", "N", "N", "W", "W", "W", "W", "W"], "cartesian_positions_angstrom": [[-3.83, -0.181, -11.764], [-1.287, -1.634, -11.703], [-6.39, -4.504, -11.687], [-3.844, -5.936, -11.745], [-3.853, -3.078, -11.686], [-2.978, -1.643, -10.336], [-0.447, -0.149, -10.378], [-5.51, -5.967, -10.337], [-5.528, -3.054, -10.276], [-3.013, -4.522, -10.308], [-3.86, -0.202, -9.195], [-6.412, -4.564, -9.103], [-1.3, -1.563, -9.102], [-3.842, -3.038, -8.989], [-3.849, -5.959, -9.151], [-3.842, -0.549, -7.758], [-6.389, -4.589, -7.642], [-1.283, -1.004, -7.688], [-3.833, -3.369, -7.456], [-3.829, -5.327, -6.858], [-2.556, -0.656, -7.146], [-5.114, -0.668, -7.135], [-5.009, -4.393, -7.074], [-2.652, -4.385, -7.058], [-3.831, -6.284, -5.759], [-2.522, -7.172, -5.778], [-5.145, -7.169, -5.78], [-3.832, -2.781, -5.811], [-5.143, -3.582, -5.665], [-6.388, -6.323, -5.697], [-2.52, -3.581, -5.662], [-1.276, -2.771, -5.679], [-3.832, -1.773, -4.54], [-1.276, -1.808, -4.518], [-2.549, -0.902, -4.504], [-6.391, -5.44, -4.485], [-5.114, -0.898, -4.504], [-3.83, -5.401, -4.438], [-5.111, -4.53, -4.442], [-2.555, -4.526, -4.441], [-6.387, -6.323, -3.194], [-3.832, -6.323, -3.194], [-3.832, -2.71, -3.194], [-1.278, -2.71, -3.194], [-5.11, -3.613, -3.194], [-2.555, -3.613, -3.194], [-2.555, 0.0, -3.194], [0.0, 0.0, -3.194], [-5.11, -4.517, -1.916], [-2.555, -4.517, -1.916], [-2.555, -0.903, -1.916], [-5.11, -0.903, -1.916], [-3.832, -1.807, -1.916], [-1.278, -1.807, -1.916], [-3.832, -5.42, -1.916], [-6.387, -5.42, -1.916], [-3.832, -2.71, -0.639], [-1.278, -2.71, -0.639], [-3.832, -6.323, -0.639], [-6.387, -6.323, -0.639], [-2.555, 0.0, -0.639], [0.0, 0.0, -0.639], [-2.555, -3.613, -0.639], [-5.11, -3.613, -0.639], [-2.555, -0.903, 0.639], [-5.11, -0.903, 0.639], [-2.555, -4.517, 0.639], [-5.11, -4.517, 0.639], [-3.832, -5.42, 0.639], [-6.387, -5.42, 0.639], [-1.278, -1.807, 0.639], [-3.832, -1.807, 0.639], [-3.832, -6.323, 1.916], [-6.387, -6.323, 1.916], [-1.278, -2.71, 1.916], [-3.832, -2.71, 1.916], [-2.555, -3.613, 1.916], [-5.11, -3.613, 1.916], [0.0, 0.0, 1.916], [-2.555, 0.0, 1.916], [-2.555, -4.517, 3.194], [-5.11, -4.517, 3.194], [-5.11, -0.903, 3.194], [-2.555, -0.903, 3.194], [-1.278, -1.807, 3.194], [-3.832, -1.807, 3.194], [-6.387, -5.42, 3.194], [-3.832, -5.42, 3.194], [-3.831, -2.703, 4.457], [-3.832, -6.33, 4.462], [-1.279, -2.695, 4.467], [-5.106, -3.604, 4.459], [-2.558, -3.604, 4.455], [-6.39, -6.326, 4.49], [-5.11, -7.227, 4.478], [-2.559, -7.229, 4.478], [-5.104, -4.544, 5.726], [-2.557, -4.538, 5.727], [-6.388, -5.396, 5.732], [-1.277, -1.76, 5.743], [-5.095, -0.888, 5.788], [-3.834, -5.456, 5.764], [-2.57, -0.887, 5.787], [-3.831, -1.81, 5.783], [-1.257, -2.758, 6.914], [-3.831, -2.75, 6.949], [-2.629, -3.596, 6.937], [-5.04, -3.595, 6.933], [-3.837, -6.345, 7.0], [-5.085, -7.152, 7.058], [-2.596, -7.163, 7.065], [-6.397, -6.251, 7.141], [-6.397, -5.16, 8.193], [-5.172, -4.31, 8.383], [-2.528, -4.325, 8.395], [-5.147, -0.718, 8.517], [-2.539, -0.692, 8.514], [-1.357, -2.505, 8.851], [-3.856, -4.486, 9.043], [-3.84, -1.023, 9.12], [-1.284, -0.375, 9.241], [-3.834, -4.521, 10.552], [-3.816, -1.515, 10.553], [-6.362, -5.93, 10.672], [-1.182, -3.116, 10.667], [-3.834, -7.342, 10.675], [-2.964, -3.034, 11.787], [-5.477, -1.583, 11.858], [-2.918, -5.907, 11.832], [-5.5, -4.521, 11.862], [-2.966, -0.118, 11.871], [-3.784, -1.598, 13.194], [-3.786, -4.465, 13.181], [-1.249, -3.033, 13.278], [-1.231, -0.137, 13.24], [-6.359, -5.925, 13.288], [-5.455, -4.444, 14.679], [-2.957, -3.052, 14.674], [-5.472, -1.581, 14.667], [-2.92, -0.149, 14.696], [-2.951, -5.92, 14.698], [-1.245, -3.023, 16.118], [-3.783, -1.578, 16.058], [-1.224, -0.131, 16.093], [-6.344, -5.902, 16.12], [-3.794, -4.468, 16.082], [-5.518, -4.472, 17.505], [-2.934, -3.021, 17.493], [-5.481, -1.586, 17.462], [-2.953, -0.106, 17.485], [-2.921, -5.891, 17.499]]}}], "notes_on_the_results": {"notes": ["at hole barriers under 0.68 eV the Fermi level is inside r²SCAN's own valence band, whose holes may hold the barrier up", "the search could add or remove atoms at the chemical potentials given, as if from a reservoir, and the interface energy includes what that gained; had the two crystals been their only source, with pure elements left over, the same cells would give 2.14 J/m², or less if those elements reacted in turn"]}, "run_times": ["structure search with the learned potential PET-MAD, 3 runs (151 to 207 atoms): 1,251 to 1,356 s each on 16 vCPUs (AMD EPYC).", "r²SCAN relaxation in our DFT code (151 atoms): 350 s on 16 vCPUs (AMD EPYC).", "r²SCAN single point in our DFT code (151 atoms): 268 s on 16 vCPUs (AMD EPYC)."]}